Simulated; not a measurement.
{"formula": "TaNb2Mo", "space_group": "F-43m", "property": "plasma frequency and Fermi velocity", "method": {"name": "r²SCAN", "program": "The DFT code and BoltzTraP2 26.3.1", "known_error": "In our tests on 28 metals, its plasma frequencies missed the measured ones by 13% in the median and were mostly too high, most of all in the magnets Fe and FeSn, at 1.7 and 2.6 times the measured."}, "notes": ["BoltzTraP2 interpolated the bands from 104 irreducible k-points. The sums over the Fermi surface are at 300 K, without spin–orbit coupling. The plasma frequency is Drude's, unscreened. All electrons are taken to have one mean free path λ, which isn't calculated. Correlations that make electrons heavier are left out."], "caution": "The crystal's structure or ground state is in some doubt; see the notes after the results.", "values": {"plasma_frequency_eV": 8.42, "rms_fermi_velocity_1e5_m_per_s": 6.64, "resistivity_times_mean_free_path_1e-16_ohm_m2": 4.96}, "structure": {"cell": {"a": 6.514}, "sites": [["Ta", "4a", 0, 0, 0], ["Nb", "4b", 0.5, 0.5, 0.5], ["Nb", "4c", 0.25, 0.25, 0.25], ["Mo", "4d", 0.75, 0.75, 0.75]], "relaxed_in": "r²SCAN", "starting_structure": "a calculated one from the Open Quantum Materials Database"}, "ground_state": {"method": "r²SCAN", "program": "dft", "energy_above_hull_meV_per_atom": 35, "magnetic_order": "none"}, "notes_on_the_results": {"notes": ["On their own k-mesh, these sums have 1.06 states per eV and atom at the Fermi level.", "The remaining notes are on the crystal's structure and ground state.", "Another structure of this formula, one from Alexandria in space group I4/mmm, lies 12 meV per atom below the crystal."]}, "run_times": {"this_property": ["r²SCAN single point with band energies, 3 runs (4 atoms, 9×9×9 k-mesh): from 7 s (bands at 45 k-points) to 16 s (bands at 320 k-points) on 4 vCPUs (AMD EPYC), summing to 31 s.", "BoltzTraP2, band interpolation and Boltzmann transport, 2 runs (4 atoms, 5 bands): 10 s (45 irreducible k-points) and 13 s (104 irreducible k-points) on 4 vCPUs (AMD EPYC).", "Together these used 3.6 vCPU-minutes."]}}